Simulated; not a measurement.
{"formula": "LaAs2", "space_group": "P2_1/c", "property": "self-trapping of a carrier as a small polaron", "of": {"carrier": "electron"}, "method": {"name": "r²SCAN+rVV10 supercell at one k-point, searched from several distortions in PBEsol, with the carrier's self-interaction avoided by taking its energy from an orbital of the distorted, neutral cell and its forces from a run with a twentieth of it", "program": "VASP 6.6.1, with our DFT code for the permittivities", "known_error": "In 34 cases in oxides and halides, of which only three were free holes, it agreed with measurement on whether a carrier traps itself."}, "caution": "The crystal's structure or ground state is in some doubt; see the notes after the results.", "values": {"trapping_energy_eV": 0.0}, "structure": {"cell": {"a": 4.24, "b": 6.935, "c": 10.683, "beta": 106.6}, "sites": [["La", "4e", 0.0877, 0.1847, 0.361], ["As", "4e", 0.284, 0.6228, 0.4506], ["As", "4e", 0.4649, 0.15, 0.6704]], "relaxed_in": "r²SCAN+rVV10", "starting_structure": "a calculated one from the Materials Project"}, "ground_state": {"method": "r²SCAN+rVV10", "program": "our DFT code", "energy_above_hull_meV_per_atom": 0, "magnetic_order": "none"}, "notes_on_the_results": {"notes": ["The supercell has 48 atoms, and its images lie 11.0 Å apart. In that cell, at one mean-value k-point, away from Γ, VASP relaxed three starting distortions with PBEsol, in which none bound the electron, and then the likeliest of them with r²SCAN+rVV10. In r²SCAN+rVV10, at that k-point, the undistorted cell's lowest empty orbital is 58% on La and 42% on As, counting only what lies within spheres about the atoms, which would miss much of it if it is s-like.", "No self-trapped electron was found. From the likeliest starting structure it spread too far to count as localised in both functionals, even when the forces that it exerts on the atoms were artificially increased. So the trapping energy is given as 0. A large polaron, wider than the cell, isn't ruled out.", "A starting distortion around a single atom was calculated for La, and for no other element. Much of the conduction-band bottom lies on La, whose 4f levels r²SCAN+rVV10 puts too low, so the result is less certain than usual.", "The remaining notes are on the crystal's structure and ground state.", "In r²SCAN+rVV10, a gap as narrow as this crystal's is often half the real one, or less."]}, "run_times": {"this_property": ["Our DFT code, r²SCAN single point, 2 runs (12 atoms): 11 s (36 k-points) and 24 s (126 k-points) on 4 vCPUs (AMD EPYC).", "Our DFT code, r²SCAN single point with band energies, 2 runs (12 atoms, 72 k-points): 12 s (bands at 47 k-points) and 20 s (bands at 157 k-points) on 16 vCPUs (AMD EPYC).", "Our DFT code, r²SCAN single point with band energies (12 atoms, 72 k-points, bands at 10 k-points): 15 s on 4 vCPUs (AMD EPYC).", "Our DFT code, r²SCAN DFPT Γ-point phonons, permittivity and Born charges with their ground state (12 atoms, 72 k-points, further k-points of its own for the field's response): 2.4 min on 16 vCPUs (Intel Xeon)."]}}